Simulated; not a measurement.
{"formula": "Hf5Co2Au", "space_group": "I4/mcm", "property": "plasma frequency and Fermi velocity", "method": {"name": "r²SCAN", "program": "The DFT code and BoltzTraP2 26.3.1", "known_error": "In our tests on 28 metals, its plasma frequencies missed the measured ones by 13% in the median and were mostly too high, most of all in the magnets Fe and FeSn, at 1.7 and 2.6 times the measured."}, "notes": ["BoltzTraP2 interpolated the bands from 3349 irreducible k-points. The sums over the Fermi surface are at 300 K, without spin–orbit coupling. The plasma frequency is Drude's, unscreened. All electrons are taken to have one mean free path λ, which isn't calculated. Correlations that make electrons heavier are left out.", "The remaining notes are on the crystal's structure and ground state.", "r²SCAN puts the magnetic metals Cr, Fe and Co too low in energy beside many of their compounds, so one that has been made can seem unstable, most of all where that element is among its competing phases."], "values": {"plasma_frequency_eV": 2.6, "rms_fermi_velocity_1e5_m_per_s": 2.39, "resistivity_times_mean_free_path_1e-16_ohm_m2": 18.9, "lowest_plasma_frequency_eV": 2.27, "highest_plasma_frequency_eV": 3.16, "resistivity_times_mean_free_path_along_best_axis_1e-16_ohm_m2": 12.7, "resistivity_times_mean_free_path_along_worst_axis_1e-16_ohm_m2": 24.8}, "structure": {"cell": {"a": 7.17, "c": 11.392}, "sites": [["Hf", "4c", 0, 0, 0], ["Hf", "16l", 0.1549, 0.6549, 0.1387], ["Co", "8h", 0.3686, 0.8686, 0], ["Au", "4a", 0, 0, 0.25]], "relaxed_in": "r²SCAN", "starting_structure": "a calculated one from the Alexandria database"}, "ground_state": {"method": "r²SCAN", "program": "dft", "energy_above_hull_meV_per_atom": 91, "magnetic_order": "none"}, "notes_on_the_results": {"notes": ["The plasma frequency is 2.27 eV in the ab plane and 3.16 along c, with a root mean square of 2.60. On their own k-mesh, these sums have 0.83 states per eV and atom at the Fermi level.", "The resistivity times λ is 24.8 × 10⁻¹⁶ Ω m² in the ab plane and 12.7 along c, with a harmonic mean of 18.9."]}, "run_times": {"this_property": ["r²SCAN single point with band energies, 15 runs (16 atoms, 144 k-points): from 8 s (bands at 30 k-points) to 5.1 min (bands at 837 k-points) on 16 vCPUs, summing to 24 min.", "BoltzTraP2, band interpolation and Boltzmann transport, 5 runs (16 atoms): from 3 s (10 bands, 180 irreducible k-points) to 12 s (10 bands, 1,195 irreducible k-points) on 4 vCPUs (AMD EPYC), summing to 30 s.", "BoltzTraP2, band interpolation and Boltzmann transport (16 atoms, 10 bands, 3,349 irreducible k-points): 58 s on 32 vCPUs (AMD EPYC).", "Together these used 6.9 vCPU-hours."]}}